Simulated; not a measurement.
{"formula": "CeNi9Si4", "space_group": "I4/mcm", "property": "electric field gradients and quadrupole couplings", "method": {"name": "r²SCAN", "program": "our DFT code", "known_error": "In our tests on 74 crystals, none a known magnet or with a U, 83 quadrupole couplings lay typically 10% from the measured ones, but small ones can be far off, and in four salts with nearly degenerate d orbitals Fe's Mössbauer splittings were mostly 1.6 to 3 times too large."}, "notes": ["The gradients are for atoms at rest. Vzz is the tensor's principal value of largest size. A coupling is the size of eQVzz/h, for the isotope's tabulated quadrupole moment Q (Stone, IAEA, INDC(NDS)-0833, 2021). A site's number counts its element's sites in the structure's order.", "Spin–orbit coupling is left out, which can move the gradients at and beside Ce. In our tests it moved some heavy elements' by next to nothing, and Bi's in Bi₂Se₃ by over half.", "The remaining notes are on the crystal's structure and ground state.", "r²SCAN leaves the 4f electron of trivalent Ce at the Fermi level, which can make an insulator a metal. A partly filled 4f shell has several states in r²SCAN, and a calculation can end in one that is up to 0.1 eV per atom above the lowest.", "r²SCAN can give a metal moments that are too large, or that the real one lacks, and can choose the wrong order."], "caution": "Some of these results are doubtful; see the notes after them.", "structure": {"cell": {"a": 7.768, "c": 11.304}, "sites": [["Ce", "4a", 0, 0, 0.25], ["Ni", "4d", 0, 0.5, 0], ["Ni", "16k", 0.0686, 0.2044, 0], ["Ni", "16l", 0.1304, 0.6304, 0.315], ["Si", "16l", 0.1709, 0.6709, 0.1169]], "relaxed_in": "r²SCAN", "starting_structure": "a measured one from the Crystallography Open Database"}, "values": {"sites": {"Ce": {"Vzz_1e21_V_per_m2": null}, "Ni1": {"Vzz_1e21_V_per_m2": 3.3, "asymmetry": 0.32, "Vzz_axis": "at right angles to c", "isotope": "61Ni", "quadrupole_coupling_size_MHz": 12.9, "highest_NQR_line_MHz": 6.58}, "Ni2": {"Vzz_1e21_V_per_m2": -2.41, "asymmetry": 0.54, "Vzz_axis": "at right angles to c", "isotope": "61Ni", "quadrupole_coupling_size_MHz": 9.45, "highest_NQR_line_MHz": 4.95}, "Ni3": {"Vzz_1e21_V_per_m2": 2.05, "asymmetry": 0.71, "isotope": "61Ni", "quadrupole_coupling_size_MHz": 8.01, "highest_NQR_line_MHz": 4.33}, "Si": {"Vzz_1e21_V_per_m2": -1.67, "asymmetry": 0.81}}}, "ground_state": {"method": "r²SCAN", "program": "our DFT code", "energy_above_hull_meV_per_atom": 0, "magnetic_order": "antiferromagnetic", "kind_of_order_is_decided_in_this_method": false}, "notes_on_the_results": {"notes": ["In 10²¹ V/m², Vzz comes out as +1.19 (asymmetry 0.01) at Ce. That isn't given as a value, since the f shell may be partly filled, and this calculation can't be relied on for which of its orbitals are filled.", "By Löwdin's projections, Ni1's d orbitals hold 8.89 electrons, and dxy + dx²−y² − (dxz + dyz)/2 − dz² is +0.09, with z along the axis of Vzz; Ni2's d orbitals hold 8.85 electrons, and dxy + dx²−y² − (dxz + dyz)/2 − dz² is −0.02, with z along the axis of Vzz; Ni3's d orbitals hold 8.88 electrons, and dxy + dx²−y² − (dxz + dyz)/2 − dz² is −0.01, with z along the axis of Vzz. These counts move charge from anions to cations, so they compare only between sites with like neighbours, and to about 0.03 electron. A positive imbalance makes Vzz more positive, but uneven p orbitals, which aren't counted, often outweigh it.", "The gradient at Ni1, Ni2 and Ni3 is less sure than the known error says. In our repeats of gradients over 0.3 × 10²¹ V/m² that passed our other checks, our DFT code's and VASP's sizes differed by over a quarter at 17 of 48 sites of Ni and 12 of 44 of Ir, against 4% of all others.", "At Si, a coarser mesh of k-points may change the gradient by up to a quarter, or by 0.04 × 10²¹ V/m² where it is small.", "The gradients are those of the magnetic state, whose order, uneven filling of the orbitals or slight distortion can give a site a gradient or an asymmetry that the structure's symmetry forbids. Where it makes a site's atoms differ, the largest is given. Vzz runs from +2.99 to +3.30 at Ni1 and from −2.41 to −2.25 at Ni2. An NQR line leaves out the hyperfine field of that order, which would split it.", "Where the asymmetry is near 1, Vzz's sign and axis say little.", "The remaining notes are on the crystal's structure and ground state.", "The magnetic order is undecided, since the lowest states are too close to rank with confidence."]}, "run_times": {"this_property": ["Our DFT code, r²SCAN single point with electric field gradients, 2 runs (56 atoms, spin-polarised): 7.8 min (96 k-points) and 21 min (150 k-points) on 16 vCPUs (AMD EPYC).", "Our DFT code, r²SCAN single point (56 atoms, 150 k-points, spin-polarised): 26 min on 16 vCPUs (AMD EPYC).", "Together these used 15 vCPU-hours."]}}